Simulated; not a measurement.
{"material": "amorphous TiO₂", "defect": "Cr in place of Ti", "method": "These results are calculated by density functional theory, in the hybrid HSE06 unless a key names another functional. The film is modelled by 6 periodic cells, with no surface, which were chosen from 8 for a low energy and a wide gap. First the learned potential PET-MAD-S 1.6 quenched them from the melt at about 50 K/ps, with springs to keep hot anions from pairing. r²SCAN then aged each by keeping whichever of over 100 local disturbances lowered it, and r²SCAN+rVV10 relaxed it to zero stress. Plain r²SCAN then relaxed its atoms once more. Each site is a random Ti atom of a cell. The film only relaxes about the defect, and isn't melted or annealed with it, so an impurity that was there during growth may be bonded otherwise. Our plane-wave PAW DFT code relaxed each charge at fixed volume and spin, first in r²SCAN (500 eV) from distorted starts and from the neighbouring charges' structures, and then in HSE06 (450 eV) from the best of those, and at some sites also from the bond that two holes make in the cell with nothing added, at Γ. Spin–orbit coupling and zero-point motion are left out. Charged cells have Kumagai and Oba's correction, and vertical levels that of Gake et al., both in our own code, with the film's dielectric constants from perturbation theory in r²SCAN, at Γ in one to three of its cells. A carrier that is trapped away from the defect gets a point charge of its own, even in a neutral cell. Where such a neutral has one pair and no spin, the defect's point charge is shifted by the dipole of the ions' moves. With a distant carrier the correction is rough, and can be off by more than the error stated below.", "known_error": "In our tests, mostly on vacancies, H and main-group guests in oxides and nitrides, a site's thermodynamic level in HSE06 moved by 0.05 eV in VASP at the same structures (root mean square), by 0.2 in a cell four times as large, and by 0.2 with 60% more starts, which moved a mean of six sites by 0.1. Most hardly moved, and a few by 1 eV or more. Those starts moved HSE06's vertical levels by 0.4 eV, and formation energies in both HSE06 and r²SCAN by 0.2, apart from two sites in Si₃N₄. Where we compared them, HSE06's gaps of such cells lay from about 1.5 eV under measured ones (SiO₂ and AlN) to about 1 over (Nb₂O₅), so whether a level near an edge is in a real film's gap isn't settled.", "check_against_measurements": "In HSE06, eleven vertical levels in amorphous oxides were 0.9 eV from measured absorption, photoemission and detrapping energies (root mean square), which misses our bar of 0.6, though an absorption also has the attraction that these leave out. The error in a change was 1.2 eV, against 2.1 for predicting none. HSE06's thermodynamic levels in two silicate glasses failed against redox potentials in melts: under 80% of pairs were in order, and changes were worse than predicting none. A melt compensates each charge and these cells don't, and the errors follow the defect's charge, by about 1 eV for each unit.", "definitions": "A level is the Fermi level at which two relaxed charges are equal in energy, whatever barrier lies between them. A vertical level keeps the atoms of its first charge, and has no attraction between electron and hole. Each method's edges are its own highest filled and lowest empty levels of the same cell with nothing added. They can be tail states, and they and the film's own traps can lie on the miscoordinated atoms that a fast quench leaves. U is the level at which a charge gains an electron less that at which it loses one. It is given only at sites where every carrier is on or beside the defect, and the spin on the Cr changes in both steps with no bond between anions made or broken, so its mean needn't be the difference of the mean levels. A carrier counts as spread if under about half of it lies in a sphere of 15 atoms' volume. So small a cell can't hold a shallow, hydrogen-like state. A state with no unpaired electron is spin-restricted. Some vertical levels' final states were also tried with two unpaired electrons, of parallel or opposed spins, and the lowest that is on or beside the defect counts. Each method has its own state of each charge, which is the lowest that it found before any correction, except that one with a spread carrier has to be 0.7 eV lower to count, and one with a carrier trapped elsewhere 0.5 eV. Charges that weren't tried can be lower, as the film itself can trap further carriers. A bond is any contact within 0.45 Å of the covalent radii's sum that no third atom bridges at over 80°. But two cations, or two anions, that have two N or O neighbours in common count as bonded only if they share a filled orbital near the gap. Formation energies have the Fermi level at the method's own valence edge, and exchange atoms with bcc Cr and ω-Ti. They leave out what the glass itself gained, where undoing the defect shows a gain. If the Cr held all the change, its formal valence would be the charge plus 4. An atom's spin or share is that in its Voronoi cell. Where a state lists contacts between the film's cations, two that have an N or O neighbour in common appear only if they share a filled orbital near the gap. A real bond can be missing from that list.", "charges_tried": ["+2", "+1", "0", "−1", "−2"], "site": "5 of 6", "place_angstrom": [6.8, 0.66, 9.95], "bonds_of_the_Ti_that_was_there_in_r2scan": "O at 1.82, O at 1.85, O at 1.89, O at 1.95, O at 2.02 Å", "the_host_cells_atoms_by_number_of_bonds_in_r2scan": {"O": {"2": 16, "3": 49, "4": 7}, "Ti": {"5": 12, "6": 21, "7": 3}}, "structure_before_relaxing_made_from_the_r2scan_host": {"lattice_angstrom": [[10.598, 0.088, -0.123], [0.089, 10.547, -0.091], [-0.128, -0.089, 11.126]], "positions_angstrom": {"O1": [3.13, 9.48, 5.54], "O2": [3.75, 8.34, 9.42], "O3": [0.63, 1.91, 8.08], "O4": [7.34, 2.26, 3.4], "O5": [7.53, 2.37, 9.15], "O6": [6.27, 10.16, 5.37], "O7": [8.81, 9.53, 0.02], "O8": [8.12, 7.13, 4.63], "O9": [8.92, 0.26, 5.01], "O10": [9.63, 1.46, 10.42], "O11": [5.44, 4.07, 9.72], "O12": [1.95, 5.38, 2.14], "O13": [6.67, 7.08, 6.96], "O14": [5.39, 8.2, 3.67], "O15": [3.64, 4.04, 0.66], "O16": [0.79, 0.66, 3.8], "O17": [9.02, 5.43, 6.49], "O18": [6.1, 1.52, 6.97], "O19": [10.34, 7.64, 5.94], "O20": [7.91, 5.31, 10.35], "O21": [2.17, 3.1, 3.22], "O22": [5.11, 6.12, 11.08], "O23": [2.23, 6.89, 5.01], "O24": [5.13, 3.42, 3.04], "O25": [3.52, 4.98, 4.67], "O26": [7.21, 5.79, 2.03], "O27": [8.35, 9.03, 6.47], "O28": [0.64, 10.0, 6.58], "O29": [6.01, 10.56, 2.42], "O30": [3.5, 0.93, 7.66], "O31": [9.66, 4.08, 8.82], "O32": [0.9, 4.98, 6.38], "O33": [2.56, 6.31, 10.87], "O34": [4.18, 6.16, 2.51], "O35": [1.37, 2.35, 0.89], "O36": [4.38, 1.67, 1.07], "O37": [5.25, 1.43, 9.38], "O38": [9.12, 7.21, 8.45], "O39": [0.69, 5.95, 9.11], "O40": [3.6, 5.98, 8.48], "O41": [7.16, 1.04, 0.64], "O42": [3.0, 0.09, 2.86], "O43": [9.89, 7.13, 0.0], "O44": [0.43, 8.78, 4.14], "O45": [6.05, 5.76, 4.3], "O46": [0.76, 10.27, 1.14], "O47": [2.78, 3.23, 9.5], "O48": [1.81, 7.35, 7.38], "O49": [5.58, 9.85, 10.35], "O50": [8.08, 4.43, 4.51], "O51": [7.53, 10.13, 8.44], "O52": [6.28, 7.63, 9.26], "O53": [3.29, 3.84, 7.0], "O54": [4.33, 6.8, 6.23], "O55": [10.52, 4.6, 0.42], "O56": [8.95, 1.49, 7.19], "O57": [2.75, 0.55, 10.2], "O58": [6.61, 8.27, 1.22], "O59": [4.0, 8.55, 0.94], "O60": [9.91, 2.73, 2.27], "O61": [2.97, 8.24, 3.13], "O62": [1.12, 8.0, 1.58], "O63": [0.93, 8.61, 9.83], "O64": [8.27, 8.79, 3.0], "O65": [1.73, 1.91, 5.9], "O66": [6.5, 4.29, 7.0], "O67": [9.08, 0.44, 2.24], "O68": [4.9, 9.3, 7.54], "O69": [9.97, 2.68, 5.0], "O70": [6.81, 3.5, 1.24], "O71": [4.1, 1.34, 4.84], "O72": [-0.13, 4.94, 3.57], "Ti73": [7.53, 0.26, 6.55], "Ti74": [-0.62, 4.42, 5.19], "Ti75": [2.81, 5.58, 6.51], "Ti76": [0.62, 4.04, 2.14], "Ti77": [2.39, 1.54, 4.17], "Ti78": [2.83, 2.16, 11.14], "Ti79": [10.36, 1.41, 0.96], "Ti80": [6.63, 4.93, 0.08], "Ti81": [4.56, 0.14, 6.1], "Ti82": [7.0, 7.32, 3.13], "Ti83": [5.91, 1.85, 1.92], "Ti84": [4.88, 7.5, 7.9], "Ti85": [9.0, 1.65, 3.63], "Ti86": [9.2, 8.66, 4.8], "Ti87": [9.77, 5.48, 10.18], "Ti88": [9.52, 2.36, 8.8], "Ti89": [4.16, 10.36, 9.14], "Ti90": [2.43, 2.4, 7.66], "Ti91": [1.58, 8.54, 5.8], "Ti92": [3.72, 4.79, 10.17], "Ti93": [6.84, 4.29, 3.14], "Ti94": [7.78, 9.87, 1.47], "Ti95": [1.46, 9.57, 2.8], "Ti96": [2.67, 6.98, 1.54], "Ti97": [10.57, 8.75, 0.02], "Ti98": [10.46, 6.39, 7.28], "Ti99": [7.19, 5.58, 5.88], "Ti100": [4.5, 9.42, 2.48], "Ti101": [0.01, 1.09, 6.36], "Ti102": [2.07, 7.3, 9.3], "Ti103": [7.72, 8.19, 8.07], "Ti104": [3.97, 6.92, 4.31], "Ti105": [6.11, 2.94, 8.19], "Ti106": [3.55, 4.41, 2.94], "Ti107": [5.35, 7.99, 10.91], "Cr108": [6.8, 0.66, 9.95]}}, "gap_in_hse06_ev": 4.22, "gap_in_r2scan_ev": 2.98, "levels": [{"charges": "+2/+1", "above_valence_edge_in_hse06_ev": 1.98, "below_conduction_edge_in_hse06_ev": 2.23, "above_valence_edge_in_r2scan_ev": 0.56, "notes_on_hse06": ["Here a carrier lies mainly on the film's atoms beyond the defect's first neighbours at charge +2, in a trap that the film has anyway or that the defect made."]}, {"charges": "+1/0", "above_valence_edge_in_hse06_ev": 1.36, "below_conduction_edge_in_hse06_ev": 2.86, "above_valence_edge_in_r2scan_ev": 1.1}, {"charges": "0/−1", "above_valence_edge_in_hse06_ev": 2.23, "below_conduction_edge_in_hse06_ev": 1.98, "above_valence_edge_in_r2scan_ev": 1.86}, {"charges": "−1/−2", "above_valence_edge_in_hse06_ev": 4.01, "below_conduction_edge_in_hse06_ev": 0.21, "above_valence_edge_in_r2scan_ev": 2.96}, {"charges": "+2/0", "above_valence_edge_in_hse06_ev": 1.67, "below_conduction_edge_in_hse06_ev": 2.55, "above_valence_edge_in_r2scan_ev": 0.83, "notes_on_hse06": ["Here a carrier lies mainly on the film's atoms beyond the defect's first neighbours at charge +2, in a trap that the film has anyway or that the defect made."]}], "vertical_levels": [{"from_charge": "+1", "to_charge": "+2", "above_valence_edge_in_hse06_ev": -0.19, "below_conduction_edge_in_hse06_ev": 4.4, "notes_on_hse06": ["Here it lies within the valence band."]}, {"from_charge": "+1", "to_charge": "0", "above_valence_edge_in_hse06_ev": 2.57, "below_conduction_edge_in_hse06_ev": 1.65}, {"from_charge": "0", "to_charge": "+1", "above_valence_edge_in_hse06_ev": 0.28, "below_conduction_edge_in_hse06_ev": 3.93}, {"from_charge": "0", "to_charge": "−1", "above_valence_edge_in_hse06_ev": 3.67, "below_conduction_edge_in_hse06_ev": 0.55}, {"from_charge": "−1", "to_charge": "0", "above_valence_edge_in_hse06_ev": 0.79, "below_conduction_edge_in_hse06_ev": 3.43}, {"from_charge": "−2", "to_charge": "−1", "above_valence_edge_in_hse06_ev": 2.67, "below_conduction_edge_in_hse06_ev": 1.55}], "u_by_charge_in_hse06_ev": {"0": 0.87, "−1": 1.78}, "states_in_hse06": [{"charge": "+2", "unpaired_electrons": 2, "carriers": "some trapped elsewhere in the film", "lowest_of_the_charges_tried_at_fermi_levels": "below 1.67 eV", "formation_energy_in_r2scan_ev": 1.96, "correction_included_in_hse06_ev": 0.1, "bonds_of_the_added_Cr": "O at 1.71, O at 1.81, O at 1.81, O at 1.91, O at 2.01 Å", "new_bonds_between_anions": ["O23–O25 at 1.42 Å"], "atoms_with_most_spin": [{"atom": "Cr108", "spin": 1.94}], "trapped_pairs": [{"what": "two holes, in a new bond", "mainly_on": [{"atom": "O23", "from_the_added_atom_angstrom": 8.3, "bonds": "O at 1.42, Ti at 1.99, Ti at 2.08 Å"}, {"atom": "O25", "from_the_added_atom_angstrom": 7.6, "bonds": "O at 1.42, Ti at 2.00, Ti at 2.06, Ti at 2.40 Å"}]}], "other_minima": [{"uncorrected_energy_over_this_in_hse06_ev": 1.19, "unpaired_electrons": 0, "carriers": "on or beside the defect"}, {"uncorrected_energy_over_this_in_hse06_ev": 1.48, "unpaired_electrons": 2, "carriers": "on or beside the defect"}], "unpaired_electrons_tried_in_either_method": [0, 2], "starts": {"HSE06": 3, "r²SCAN": 15}, "largest_force_ev_per_angstrom": 0.041, "relaxed_positions_of_atoms_that_moved_over_0.15_angstrom": {"O7": [8.96, 9.49, 0.04], "O14": [5.54, 8.16, 3.6], "O23": [2.42, 6.22, 4.65], "O25": [3.28, 5.09, 4.71], "O41": [7.16, 0.97, 0.49], "O58": [6.75, 8.24, 1.11], "O61": [3.11, 8.18, 3.22], "Ti82": [7.15, 7.33, 3.07], "Ti91": [1.5, 8.75, 5.95], "Ti104": [4.26, 6.84, 4.26], "Ti106": [3.57, 4.27, 2.47], "Cr108": [6.68, 0.62, 9.86]}}, {"charge": "+1", "unpaired_electrons": 1, "carriers": "on or beside the defect", "formation_energy_in_r2scan_ev": 2.52, "correction_included_in_hse06_ev": 0.02, "bonds_of_the_added_Cr": "O at 1.65, O at 1.70, O at 1.73, O at 1.86, O at 2.00 Å", "atoms_with_most_spin": [{"atom": "Cr108", "spin": 1.04}], "other_minima": [{"uncorrected_energy_over_this_in_hse06_ev": 1.55, "unpaired_electrons": 1, "carriers": "some trapped elsewhere in the film"}], "unpaired_electrons_tried_in_either_method": [1], "starts": {"HSE06": 2, "r²SCAN": 8}, "largest_force_ev_per_angstrom": 0.041, "relaxed_positions_of_atoms_that_moved_over_0.15_angstrom": {"O7": [8.89, 9.42, 0.14], "O27": [8.24, 9.18, 6.53], "O41": [7.13, 1.0, 0.46], "O51": [7.49, 10.14, 8.79], "Ti73": [7.47, 0.35, 6.29], "Cr108": [6.65, 0.6, 9.95]}}, {"charge": "0", "unpaired_electrons": 2, "carriers": "on or beside the defect", "lowest_of_the_charges_tried_at_fermi_levels": "above 1.67 eV and below 2.23 eV", "formation_energy_in_r2scan_ev": 3.62, "bonds_of_the_added_Cr": "O at 1.70, O at 1.80, O at 1.82, O at 1.91, O at 2.02 Å", "atoms_with_most_spin": [{"atom": "Cr108", "spin": 1.94}], "unpaired_electrons_tried_in_either_method": [0, 2], "starts": {"HSE06": 2, "r²SCAN": 9}, "largest_force_ev_per_angstrom": 0.031}, {"charge": "−1", "unpaired_electrons": 3, "carriers": "on or beside the defect", "lowest_of_the_charges_tried_at_fermi_levels": "above 2.23 eV and below 4.01 eV", "formation_energy_in_r2scan_ev": 5.48, "correction_included_in_hse06_ev": 0.05, "bonds_of_the_added_Cr": "O at 1.87, O at 1.91, O at 1.93, O at 1.95, O at 2.04 Å", "atoms_with_most_spin": [{"atom": "Cr108", "spin": 2.78}], "unpaired_electrons_tried_in_either_method": [1, 3], "starts": {"HSE06": 2, "r²SCAN": 10}, "largest_force_ev_per_angstrom": 0.011, "relaxed_positions_of_atoms_that_moved_over_0.15_angstrom": {"O5": [7.68, 2.32, 9.24], "O6": [6.18, 10.19, 5.51], "O10": [9.78, 1.42, 10.46], "O18": [6.41, 1.76, 6.92], "O37": [5.38, 1.39, 9.29], "O38": [9.11, 7.34, 8.38], "O51": [7.44, 10.12, 8.26], "O56": [9.07, 1.4, 7.27], "Ti81": [4.38, -0.01, 6.07], "Ti105": [6.28, 2.9, 8.29], "Cr108": [6.93, 0.57, 9.95]}}, {"charge": "−2", "unpaired_electrons": 4, "carriers": "on or beside the defect", "lowest_of_the_charges_tried_at_fermi_levels": "above 4.01 eV", "formation_energy_in_r2scan_ev": 8.43, "correction_included_in_hse06_ev": 0.18, "bonds_of_the_added_Cr": "O at 1.96, O at 1.99, O at 2.01, O at 2.08, O at 2.23 Å", "atoms_with_most_spin": [{"atom": "Cr108", "spin": 3.57}], "other_minima": [{"uncorrected_energy_over_this_in_hse06_ev": -0.28, "unpaired_electrons": 4, "carriers": "some trapped elsewhere in the film"}, {"uncorrected_energy_over_this_in_hse06_ev": -0.27, "unpaired_electrons": 2, "carriers": "some trapped elsewhere in the film"}], "unpaired_electrons_tried_in_either_method": [0, 2, 4], "starts": {"HSE06": 4, "r²SCAN": 13}, "largest_force_ev_per_angstrom": 0.038, "relaxed_positions_of_atoms_that_moved_over_0.15_angstrom": {"O1": [3.09, 9.32, 5.4], "O5": [7.67, 2.4, 9.21], "O6": [6.15, 10.18, 5.54], "O10": [9.77, 1.41, 10.48], "O18": [6.49, 1.81, 6.87], "O27": [8.35, 9.01, 6.32], "O29": [5.92, 10.64, 2.53], "O30": [3.47, 0.89, 7.49], "O37": [5.17, 1.58, 9.14], "O38": [9.11, 7.37, 8.36], "O51": [7.4, 10.1, 8.2], "O56": [9.08, 1.34, 7.3], "O58": [6.44, 8.42, 1.3], "O66": [6.44, 4.43, 7.05], "O68": [4.74, 9.28, 7.58], "Ti81": [4.34, -0.08, 6.04], "Ti89": [4.3, 10.59, 9.07], "Ti91": [1.45, 8.45, 5.77], "Ti103": [7.65, 8.25, 7.94], "Ti107": [5.27, 8.09, 10.82], "Cr108": [6.98, 0.59, 9.96]}}]}